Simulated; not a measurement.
{"formula": "HfSnAs2", "space_group": "P-6m2", "property": "electric field gradients and quadrupole couplings", "method": {"name": "r²SCAN", "program": "dft", "known_error": "In our tests on 74 crystals, 83 quadrupole couplings of various elements lay typically 10% from the measured ones, and within 25% four times in five, though small ones can be far off."}, "notes": ["The gradients are for atoms at rest. Vzz is the tensor's principal value of largest size. A coupling is the size of eQVzz/h, for the isotope's tabulated quadrupole moment Q (Stone, IAEA, INDC(NDS)-0833, 2021). A site's number counts its element's sites in the structure's order.", "Spin–orbit coupling is left out, which can move the gradients at and beside Hf and Sn. In our tests it moved some heavy elements' by next to nothing, and Bi's in Bi₂Se₃ by over half.", "The remaining notes are on the crystal's structure and ground state.", "r²SCAN puts grey tin, the reference for Sn, about 0.1 eV per atom too far below white tin, the metal (against the real difference in Mehl et al., arXiv:2010.07168). So a metal's formation energy can be about 0.1 eV too high for each Sn atom, as our fit to measured intermetallics also finds, with a wide scatter. That changes its energy above the hull only where elemental Sn is a competing phase."], "caution": "Some of these results are doubtful; see the notes after them.", "structure": {"cell": {"a": 3.877, "c": 14.197}, "sites": [["Hf", "2g", 0, 0, 0.3827], ["Sn", "2h", "1/3", "2/3", 0.1244], ["As", "1a", 0, 0, 0], ["As", "1d", "1/3", "2/3", 0.5], ["As", "2i", "2/3", "1/3", 0.2788]], "relaxed_in": "r²SCAN", "starting_structure": "a calculated one from the Open Quantum Materials Database"}, "values": {"sites": {"Hf": {"Vzz_1e21_V_per_m2": -9.57, "asymmetry": 0.0, "isotope": "177Hf", "quadrupole_coupling_size_MHz": 780, "highest_NQR_line_MHz": 167}, "Sn": {"Vzz_1e21_V_per_m2": -1.74, "asymmetry": 0.0}, "As1": {"Vzz_1e21_V_per_m2": 7.46, "asymmetry": 0.0, "Vzz_axis": "along c", "isotope": "75As", "quadrupole_coupling_size_MHz": 56.1, "highest_NQR_line_MHz": 28.1}, "As2": {"Vzz_1e21_V_per_m2": -3.11, "asymmetry": 0.0, "Vzz_axis": "along c", "isotope": "75As", "quadrupole_coupling_size_MHz": 23.4, "highest_NQR_line_MHz": 11.7}, "As3": {"Vzz_1e21_V_per_m2": 10.8, "asymmetry": 0.0, "Vzz_axis": "along c", "isotope": "75As", "quadrupole_coupling_size_MHz": 81.2, "highest_NQR_line_MHz": 40.6}}}, "ground_state": {"method": "r²SCAN", "program": "dft", "energy_above_hull_meV_per_atom": 88, "magnetic_order": "none"}, "notes_on_the_results": {"notes": ["By Löwdin's projections, As1's p orbital along the axis of Vzz holds 1.17 electrons, and the two across it 1.25 each on average; As2's p orbital along the axis of Vzz holds 1.34 electrons, and the two across it 1.29 each on average; As3's p orbital along the axis of Vzz holds 1.20 electrons, and the two across it 1.31 each on average. These counts move charge from anions to cations, so they compare only between sites with like neighbours, and to about 0.03 electron. In our tests an imbalance of under 0.2 electron followed the gradient poorly.", "At Hf and Sn, a coarser mesh of k-points may change the gradient by up to a quarter, or by 0.04 × 10²¹ V/m² where it is small."]}, "run_times": {"this_property": ["r²SCAN single point with electric field gradients (8 atoms, 2,646 k-points): 19 s on 16 vCPUs (AMD EPYC).", "r²SCAN single point with electric field gradients (8 atoms, 1,280 k-points): 40 s on 4 vCPUs (AMD EPYC).", "r²SCAN single point (8 atoms, 676 k-points): 41 s on 4 vCPUs (AMD EPYC).", "Together these used 10 vCPU-minutes."]}}